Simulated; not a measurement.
{"formula": "Y2Hf4Al3N3", "space_group": "C2/c", "property": "electric field gradients and quadrupole couplings", "method": {"name": "r²SCAN", "program": "dft", "known_error": "In our tests on 74 crystals, none a known magnet or with a U, 83 quadrupole couplings lay typically 10% from the measured ones, but small ones can be far off, and in four salts with nearly degenerate d orbitals Fe's Mössbauer splittings were mostly 1.6 to 3 times too large."}, "notes": ["The gradients are for atoms at rest. Vzz is the tensor's principal value of largest size. A coupling is the size of eQVzz/h, for the isotope's tabulated quadrupole moment Q (Stone, IAEA, INDC(NDS)-0833, 2021). A site's number counts its element's sites in the structure's order.", "Spin–orbit coupling is left out, which can move the gradients at and beside Hf. In our tests it moved some heavy elements' by next to nothing, and Bi's in Bi₂Se₃ by over half.", "The gradients are those of the magnetic state, whose order, uneven filling of the orbitals or slight distortion can give a site a gradient or an asymmetry that the structure's symmetry forbids. Where it makes a site's atoms differ, the largest is given. An NQR line leaves out the hyperfine field of that order, which would split it."], "caution": "The crystal's structure or ground state is in some doubt; see the notes after the results.", "structure": {"cell": {"a": 9.845, "b": 5.683, "c": 14.728, "beta": 103.06}, "sites": [["Y", "8f", 0.0448, 0.082, 0.8899], ["Hf", "8f", 0.1099, 0.408, 0.0814], ["Hf", "8f", 0.2274, 0.4195, 0.4187], ["Al", "4e", 0, 0.432, 0.25], ["Al", "8f", 0.2424, 0.1571, 0.2509], ["N", "4c", 0.25, 0.25, 0], ["N", "8f", 0.0855, 0.2565, 0.4999]], "relaxed_in": "r²SCAN", "starting_structure": "a calculated one from the Open Quantum Materials Database"}, "values": {"sites": {"Y": {"Vzz_1e21_V_per_m2": 4.09, "asymmetry": 0.36}, "Hf1": {"Vzz_1e21_V_per_m2": 4.2, "asymmetry": 0.33, "isotope": "177Hf", "quadrupole_coupling_size_MHz": 343, "highest_NQR_line_MHz": 72.6}, "Hf2": {"Vzz_1e21_V_per_m2": 4.48, "asymmetry": 0.3, "isotope": "177Hf", "quadrupole_coupling_size_MHz": 365, "highest_NQR_line_MHz": 77.5}, "Al1": {"Vzz_1e21_V_per_m2": -3.69, "asymmetry": 0.34, "Vzz_axis": "at 90° to its shortest bond (to Al)", "isotope": "27Al", "quadrupole_coupling_size_MHz": 13.1, "highest_NQR_line_MHz": 3.84}, "Al2": {"Vzz_1e21_V_per_m2": -3.8, "asymmetry": 0.36, "Vzz_axis": "at 90° to its shortest bond (to Al)", "isotope": "27Al", "quadrupole_coupling_size_MHz": 13.5, "highest_NQR_line_MHz": 3.95}, "N1": {"Vzz_1e21_V_per_m2": 0.7, "asymmetry": 0.11, "isotope": "14N", "quadrupole_coupling_size_MHz": 0.346, "highest_NQR_line_MHz": 0.27}, "N2": {"Vzz_1e21_V_per_m2": -0.82, "asymmetry": 0.14, "isotope": "14N", "quadrupole_coupling_size_MHz": 0.405, "highest_NQR_line_MHz": 0.317}}}, "ground_state": {"method": "r²SCAN", "program": "dft", "energy_above_hull_meV_per_atom": 24, "magnetic_order": "ferromagnetic", "kind_of_order_is_decided_in_this_method": false}, "notes_on_the_results": {"notes": ["By Löwdin's projections, Al1's p orbital along the axis of Vzz holds 1.05 electrons, and the two across it 0.73 each on average; Al2's p orbital along the axis of Vzz holds 1.05 electrons, and the two across it 0.73 each on average. These counts move charge from anions to cations, so they compare only between sites with like neighbours, and to about 0.03 electron. In our tests such counts followed large changes of a gradient, but not always those of about 10%.", "At Y, Hf1, Hf2, N1 and N2, a coarser mesh of k-points may change the gradient by up to a quarter, or by 0.04 × 10²¹ V/m² where it is small.", "The remaining notes are on the crystal's structure and ground state.", "The magnetic order is undecided, since no order with opposed spins was tried. DFT often gives a metal weak moments that the real one lacks, so this one's may not be real."]}, "run_times": {"this_property": ["r²SCAN single point with electric field gradients, 2 runs (24 atoms, spin-polarised): 2.1 min (243 k-points) and 2.3 min (484 k-points) on 16 vCPUs.", "r²SCAN single point (24 atoms, 243 k-points, spin-polarised): 2.4 min on 16 vCPUs (AMD EPYC).", "Together these used 1.8 vCPU-hours."]}}